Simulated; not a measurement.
{"formula": "Si2Se3S", "space_group": "Cm", "property": "point defect", "of": {"defect": "interstitial Se"}, "method": {"name": "r²SCAN+rVV10 supercell at one k-point, searched from several starting structures in PBEsol, corrected for its size, and set against HSE06's band edges", "program": "VASP 6.6.1, with our DFT code for the band edges and the permittivity, and pydefect 0.10.1 for the correction", "known_error": "This sort of defect wasn't checked systematically, but donors' levels deeper than 0.1 eV were 0.4 eV from measured ones on average, and anion vacancies' 0.6 eV; formation energies were 0.5 eV off for Schottky and Frenkel pairs, nearly all in halides, and a like calculation of neutral oxygen vacancies was 0.8 eV off."}, "notes": ["Charges from +2 to −2 were calculated, in a supercell of 48 atoms whose images lie 11.5 Å apart. There, at one mean-value k-point, away from Γ, VASP relaxed 21 defect structures with PBEsol, and then, with r²SCAN+rVV10, the best at each charge that the defect held. A relaxation stops, often at its first step in the second functional, once it is predicted to gain under 4 meV more in the first or 8 meV in the second, and that gain is counted. One that runs out of steps may have up to 50 meV left. The size correction (after Kumagai and Oba) uses a static permittivity of 4.0 to 8.8 by axis.", "Each charge's spin was chosen at a k-point that splits degenerate levels, and in PBEsol unless another came close there, so a higher one may be the true one. Only its likeliest places were calculated, so a lower one may have been missed. Only the nearest neighbours are listed, so longer bonds may be left out.", "The remaining notes are on the crystal's structure and ground state.", "The gap in r²SCAN+rVV10 is typically 20 to 30% too narrow, by our tests."], "caution": "Some of these results are doubtful; see the notes after them.", "structure": {"cell": {"a": 11.293, "b": 5.759, "c": 5.856, "beta": 121.02}, "sites": [["Si", "4b", 0, 0.2467, 0], ["Se", "2a", 0.1249, 0, 0.3472], ["Se", "2a", 0.3727, 0, 0.0863], ["Se", "2a", 0.6225, 0, 0.9012], ["S", "2a", 0.8865, 0, 0.6876]], "relaxed_in": "r²SCAN+rVV10", "starting_structure": "a calculated one from the Open Quantum Materials Database"}, "values": {"stable_charges": null, "transition_levels": null, "formation_energy_with_fermi_level_at_valence_band_top_eV": null, "formation_energy_with_fermi_level_in_mid_gap_eV": null}, "ground_state": {"method": "r²SCAN+rVV10", "program": "our DFT code", "energy_above_hull_meV_per_atom": 17, "magnetic_order": "none"}, "notes_on_the_results": {"notes": ["The band edges are HSE06's, by our DFT code, 2.9 eV apart. Aligned by the mean electrostatic potential, HSE06's valence-band top lies 0.36 eV below r²SCAN+rVV10's, and its conduction-band bottom 0.28 eV above r²SCAN+rVV10's, whose gap is 2.25 eV with the supercell's settings. Unless it is said below, a deep level stays put while those edges move, so its depth changes by that edge's shift.", "The defect's levels aren't settled, since at a charge of 0, −1 and −2 the whole cell rearranged. Started from the same rearrangement, the perfect supercell gains nothing that matters in PBEsol, so the rearrangement is the defect's own, and reaches too far for this cell.", "The study goes on without counting those runs of the defect, so none of the numbers below is settled. That leaves no calculated state at a charge of −1 and −2, though one there may be stable. It may lie far lower, so any formation energy below may be far too high, and any charge beyond those that were calculated is a guess. As the Fermi level rises through the gap, the defect's charge goes from +2 to +1, then 0. (+2/+1) lies 0.21 eV above the valence-band top and 2.68 eV below the conduction-band bottom. (+1/0) lies 0.94 eV above the valence-band top and 1.95 eV below the conduction-band bottom.", "At a charge of 0, it has 2 Se at 2.40 to 2.71 Å, and one Se atom has moved 0.8 Å away from it. At a charge of +1, with one unpaired electron and 56% of the atoms' spin on one Se, it has 1 Se at 2.37 Å. At a charge of +2, it has 4 Se at 2.51 to 2.97 Å.", "Formation energy, not settled: 2.02 eV with the Fermi level in mid-gap (0.86 eV at the valence-band top and 2.02 eV at the conduction-band bottom), under the conditions of growth that favour the defect most, with a chemical potential, counted from the element at 0 K, of 0.00 eV for Se, in equilibrium with elemental Se. Under the conditions that favour it least, it costs 0.76 eV more. These energies put the crystal 17 meV per atom above its competing phases of other formulas, which is within the functional's error, so it is taken as level with them, which narrows the chemical potentials' range or fixes them.", "At a charge of +1 the defect can capture an electron from the conduction-band bottom, which frees 1.95 eV. Its luminescence isn't settled, since its levels aren't, so these numbers are only for information. The atoms then rearrange, by 29.3 amu^½ Å in mass-weighted distance, and give 0.46 eV to phonons, so the emission peaks at 1.49 eV. Of that relaxation, 0.07 eV is the correction for the cell's size, mostly for the ions' polarisation beyond it. The motion and its forces are only those within the cell. An atom moves by 1.5 Å or more, so that distance is too long if a like site lies nearer. By the forces that set off that motion, the phonons' mean energy is 29 meV, and so the Huang–Rhys factor is 16. That makes the band 0.27 eV wide at half its height in the cold, and 0.38 eV at 300 K. The two states' parabolas cross 1.2 eV up, which is the classical barrier to capture without light. Any error in HSE06's gap passes into these energies.", "At a charge of +2, 0, −1 and −2 at least one starting structure didn't settle, or rearranged the whole cell, and is left out. That near the valence-band top, and at so high a charge, (+2/+1) may not lie in the gap at all, given the error of the correction for the cell's size.", "These further numbers aren't settled. States at a charge of 0, −1 and −2 aren't counted, since the whole cell rearranged. If they are counted, then by r²SCAN+rVV10's own states, at +2, +1, 0, −1 and −2, (0/−1) lies 0.20 eV below the conduction-band bottom, and the uncounted state at a charge of −2 misses being stable by 0.28 eV. The formation energy in mid-gap is then 0.85 eV, under the conditions of growth that favour the defect most."]}, "run_times": {"this_property": ["Our DFT code, r²SCAN single point, 2 runs (6 atoms): 9 s (60 k-points) and 13 s (245 k-points) on 4 vCPUs (AMD EPYC).", "Our DFT code, r²SCAN single point with band energies, 3 runs (6 atoms): from 8 s (60 k-points, bands at 15 k-points) to 16 s (60 k-points, bands at 118 k-points) on 4 vCPUs (AMD EPYC), summing to 36 s.", "Our DFT code, HSE06 single point with band energies (6 atoms, 60 k-points, bands at 3 k-points): 42 s on 16 vCPUs (AMD EPYC).", "Our DFT code, r²SCAN DFPT Γ-point phonons, permittivity and Born charges with their ground state (6 atoms, 120 k-points, further k-points of its own for the field's response): 22 s on 16 vCPUs (AMD EPYC).", "pydefect, finite-size charge corrections, 18 runs: 2 to 3 s each on 4 vCPUs (AMD EPYC), summing to 39 s.", "Its runs, timed or not, include those on the perfect crystal, and any on an element, but not those behind its hull of competing phases."]}}